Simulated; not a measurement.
{"step": "CCH2CH2CCCH2CHC* → CCH2CH2CCCHCHC* + H*", "face": "Ir(111)", "about": "Part of a network of reactions for the thermal atomic layer deposition of Ir on itself. The slab was cut from the crystal at rev-vdW-DF2's lattice (a = 3.859 Å), and is 11.1 Å thick, with its lowest 67% of atoms held. In rev-vdW-DF2's tests of this slab with Cl, CO and an adatom, a finer k-mesh than the energies' moved an energy of adsorption by up to 0.02 eV (1.0%), a wider cell (where the site was the same) by 0.05 eV (2.3%), and more held layers by 0.06 eV (2.9%), where the percentages are of those energies' mean size.", "method": "Plane-wave PAW DFT in our DFT code. rev-vdW-DF2 made the structures and vibrations, from starts that learned potentials proposed, and r²SCAN+rVV10, optB88-vdW and RPBE are single points on those structures. optB88-vdW is close kin to rev-vdW-DF2, so their agreement shows little, and RPBE has no dispersion, so it binds large fragments too weakly. A star marks what is adsorbed. Each fragment is alone in its cell on a clean face, where a film that grows is crowded and rough. Energies are electronic, with no zero-point energy unless they say so. The slab is Ir96, with its lowest 64 atoms held, in a cell of 1.03 nm² by 27.5 Å, with a dipole correction. Its k-mesh is 2×2 shifted for structures and 3×3 shifted for energies, which are extrapolated from a Gaussian smearing of 0.2 eV. Each energy had a search for lower electronic states. rev-vdW-DF2's also tested for a magnet, and the other methods have spin only where it found one. Wavenumbers are with the slab held still, so by the reduced mass the stretch of a bond to one of its atoms is too low, by up to about half where that atom is much the lighter. Reactants and products are each at their lowest found, and apart, from runs that aren't among those timed here. Atoms count as bonded within 1.22 times the sum of their covalent radii plus 0.1 Å, and hollows of different stacking aren't told apart.", "search": "The learned potential PET-MAD began 18 scans and 40 guesses with the bonds half made, and refined the lowest, which it also tried at 24 other places. Another learned potential climbed from 32 copies of the lowest tops. DFT tried 3 of the lowest paths, and a lower one may exist. Moves between sites and conformers are taken to be faster than the step. One calculator jumped between all these structures, which is the likely cause of any warning on its trajectory's energy.", "known_errors": ["Against 15 barriers of small molecules on Ru, Rh, Ir and NiAl, derived from measurements (three are those of functionals that match molecular beams, one of them RPBE), the mean absolute error was 0.41 eV (46% of the mean size) in rev-vdW-DF2, 0.50 (55%) in r²SCAN+rVV10, 0.35 (39%) in optB88-vdW and 0.16 (18%) in RPBE. On average rev-vdW-DF2 put the 7 from the gas 0.56 eV (77%) too low, the 5 splittings on the surface 0.29 eV (31%) too low and the 3 recombinations 0.28 eV (22%) too high. In rev-vdW-DF2, 29 differences between them of over 0.2 eV (0.87 on average) were 58% off, and 86% had the right sign. So rev-vdW-DF2 missed our pass mark (0.2 eV and 25%, with differences under 50% off and 85% right in sign). RPBE met it. Trends between faces are barely tested. No measured case had a halogen, a precursor or a large ligand, or was on Mo or a silicide.", "A random 162 steps were searched again on PET-MAD alone, about three times as hard and from another seed. In rev-vdW-DF2 its top was over 0.1 eV lower (about 14% of a typical barrier) in 24, and that much higher in 11. Only 10 of the lower ones were converged saddles that lead to the products, and those were at most 0.5 eV lower.", "As a test of the program alone, VASP made r²SCAN+rVV10 single points on the same structures for 1099 steps of smaller fragments without spin. Its barriers differed from our DFT code's by a mean 0.004 eV (0.6% of their mean size), and by at most 0.03."], "outcome": "The top is a saddle that was converged on DFT's forces, with a negative curvature along its mode. DFT relaxations from its two sides gave the structures before and after it. Those could stop at 0.05 eV/Å, so either may be a shelf and no true minimum.", "top_above_the_reactants_eV": {"rev-vdW-DF2": 1.09, "r²SCAN+rVV10": 1.2, "optB88-vdW": 1.11, "RPBE": 1.12, "range": "0.11 eV, 10% of their mean size (0.11 eV without RPBE)"}, "reaction_energy_eV": {"rev-vdW-DF2": 0.07, "r²SCAN+rVV10": 0.11, "optB88-vdW": 0.02, "RPBE": 0.02, "range": "0.09 eV, of values near zero (0.09 eV without RPBE)", "signs": "too near zero to tell"}, "rates": {"about": "By transition-state theory, at kT/h over the highest in free energy of the top and the two sides, with no tunnelling, diffusion or count of equivalent paths. Where two fragments meet, a constant is per site, and is to be multiplied by both coverages. The adsorbate's atoms vibrate harmonically on a rigid slab, with imaginary modes and those under 50 cm⁻¹ raised to that, which understates the entropy of what is loosely bound.", "°C": [200, 300, 400], "forward": {"rev-vdW-DF2_zero_point_change_to_the_top_eV": -0.19, "rev-vdW-DF2_prefactor_over_the_top_at_300_°C_per_s": "1.6e+13", "log10_rate_constant_per_s": {"rev-vdW-DF2": [3.6, 5.4, 6.6], "r²SCAN+rVV10": [2.4, 4.3, 5.7], "optB88-vdW": [3.3, 5.1, 6.4], "RPBE": [3.2, 5.0, 6.3], "range": [1.2, 1.1, 0.9], "range_without_RPBE": [1.2, 1.1, 0.9]}}, "backward": {"rev-vdW-DF2_zero_point_change_to_the_top_eV": -0.06, "rev-vdW-DF2_prefactor_over_the_top_at_300_°C_per_s": "4.3e+12", "log10_rate_constant_per_s": {"rev-vdW-DF2": [2.4, 4.2, 5.5], "r²SCAN+rVV10": [1.6, 3.5, 4.9], "optB88-vdW": [1.7, 3.6, 5.0], "RPBE": [1.6, 3.5, 4.9], "range": [0.8, 0.7, 0.6], "range_without_RPBE": [0.8, 0.7, 0.6]}}}, "in_rev-vdW-DF2": {"apart": {"CCH2CH2CCCH2CHC*": "C to 3 Ir (×2); C to 1 Ir; C to 2 Ir (×2)", "CCH2CH2CCCHCHC*": "C to 3 Ir (×2); C to 1 Ir; C to 2 Ir", "H*": "H to 1 Ir"}, "along_the_path": {"before": {"eV_against_the_top_on_the_structures_mesh": -0.55, "parting_C4–H6_Å": 1.1, "bonded": "C to 3 Ir (×2); C to 1 Ir; C to 2 Ir (×2)"}, "top": {"eV_against_the_top_on_the_structures_mesh": 0.0, "parting_C4–H6_Å": 1.46, "bonded": "C to 3 Ir (×2); H to 1 Ir; C to 2 Ir (×2)"}, "after": {"eV_against_the_top_on_the_structures_mesh": -0.94, "parting_C4–H6_Å": 3.16, "bonded": "C to 3 Ir (×2); H to 1 Ir; C to 1 Ir; C to 2 Ir"}}, "at_the_top": {"bonds_to_the_slab_Å": {"C1–Ir(s)": [2.01, 2.04, 2.07], "H6–Ir(s)": [1.77], "C7–Ir(s)": [2.02, 2.25], "C8–Ir(s)": [2.08, 2.21], "C15–Ir(s)": [1.97, 2.01, 2.1]}, "own_bonds_Å": {"C1–C2": 1.42, "C2–C4": 1.43, "C4–C7": 1.49, "C7–C8": 1.39, "C8–C9": 1.51, "C9–C12": 1.54, "C12–C15": 1.49}, "bader_charge_e": -0.74, "bader_charges_e": {"C1": -0.38, "C2": -0.0, "C4": -0.01, "C7": -0.18, "C8": -0.17, "C9": 0.06, "C12": 0.07, "C15": -0.36}, "work_function_eV": {"clean": 5.75, "with_it": 4.41}, "d_band_centre_of_the_bonded_atoms_when_clean_eV": -2.13, "largest_move_of_a_slab_atom_Å": 0.28, "wavenumbers_cm-1": "974i 131 172 188 216 257 343 357 388 404 407 458 478 495 549 650 660 689 734 795 843 914 942 954 968 1034 1060 1100 1130 1150 1175 1224 1236 1274 1292 1362 1399 1412 1459 2929 2935 2968 2982 3030 3089", "structure_Å": "C1 0.00 0.00 1.29; C2 -0.54 0.47 2.52; H3 0.06 0.99 3.27; C4 -1.97 0.34 2.61; H5 -2.48 0.55 3.56; H6 -2.45 1.44 1.77; C7 -2.46 -0.73 1.71; C8 -3.20 -1.90 1.85; C9 -3.92 -2.41 3.07; H10 -4.85 -1.84 3.21; H11 -3.30 -2.26 3.97; C12 -4.23 -3.91 2.85; H13 -3.43 -4.53 3.28; H14 -5.19 -4.21 3.31; C15 -4.27 -4.11 1.37; Ir(s) -1.35 -0.86 0.02; Ir(s) 1.41 -0.82 0.12; Ir(s) 0.00 1.63 0.02; Ir(s) -2.76 1.64 0.04; Ir(s) -4.10 -0.76 0.18; Ir(s) -2.74 -3.18 0.28; Ir(s) -4.07 -5.57 0.08; Ir(s) -5.52 -3.19 0.09"}}, "run_times": ["a search for a fragment's poses with the learned potential PET-MAD (111 atoms): 877 s on 16 vCPUs (AMD EPYC).", "a search for a step's saddles with the learned potential PET-MAD (111 atoms): 1,299 s on 16 vCPUs (AMD EPYC).", "rev-vdW-DF2 search for a saddle and its ends in our DFT code, with the learned potential PET-MAD choosing the steps, 2 runs (111 atoms): 825 to 1,126 s each on 16 vCPUs (AMD EPYC).", "rev-vdW-DF2 relaxation of a slab in our DFT code (96 atoms): 58 s on 16 vCPUs (AMD EPYC).", "rev-vdW-DF2 single point on a slab in our DFT code, with a search for lower electronic states, 3 runs (96 to 111 atoms): 30 to 780 s each on 16 vCPUs (AMD EPYC).", "r²SCAN+rVV10 single point on a slab in our DFT code, with a search for lower electronic states, 2 runs (96 to 111 atoms): 206 to 307 s each on 16 vCPUs (AMD EPYC).", "optB88-vdW single point on a slab in our DFT code, with a search for lower electronic states, 2 runs (96 to 111 atoms): 52 to 104 s each on 16 vCPUs (AMD EPYC).", "RPBE single point on a slab in our DFT code, with a search for lower electronic states, 2 runs (96 to 111 atoms): 39 to 98 s each on 16 vCPUs (AMD EPYC).", "searches for saddles and their ends with a learned potential, and not DFT (111 atoms): 6 s on one shared H100.", "rev-vdW-DF2 force constants of an adsorbate by finite differences in our DFT code, 3 runs (111 atoms): 1,012 to 1,109 s each on 16 vCPUs (AMD EPYC)."]}